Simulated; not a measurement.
{"formula": "La3BeAlS7", "space_group": "P6_3", "property": "point defect", "of": {"defect": "Be vacancy"}, "method": {"name": "HSE06 supercell at one k-point, with the atoms held where r²SCAN left them after a search in PBEsol, and corrected for its size", "program": "VASP 6.6.1, with our DFT code for the band gap and the permittivities, and pydefect 0.10.1 for the correction"}, "notes": ["Charges from +4 to −2 were calculated, in a supercell of 48 atoms whose images lie 10.2 Å apart. There, at one mean-value k-point, away from Γ, VASP relaxed 42 defect structures with PBEsol, and then, with r²SCAN, the best at each charge that the defect held. A relaxation stops, often at its first step in the second functional, once it is predicted to gain under 4 meV more in the first or 8 meV in the second, and that gain is counted. One that runs out of steps may have up to 50 meV left. The size correction (after Kumagai and Oba) uses a static permittivity of 16.6 to 19.7 by axis.", "At a charge of 0 or above, the vacancy's holes can bond the anions around it in many ways. So further starting structures brought those anions together, or moved one towards the empty site. The most promising new structures, if any, were also relaxed in r²SCAN, and count where it finds them clearly lower. A still lower one isn't ruled out. Much of the conduction-band bottom lies on La, whose 4f levels r²SCAN misplaces, so the defect's levels are less sure than usual.", "Only the nearest neighbours are listed, so longer bonds may be left out.", "The remaining notes are on the crystal's structure and ground state.", "The gap in r²SCAN is typically 20 to 30% too narrow, by our tests."], "caution": "Some of these results are doubtful; see the notes after them.", "values": {"host_band_gap_eV": 3.01, "stable_charges": [4, 2, 0, -2], "further_charges_may_be_stable": true, "transition_levels": [{"charges": "+4/+2", "above_valence_band_eV": 0.58, "below_conduction_band_eV": 2.43}, {"charges": "+2/0", "above_valence_band_eV": 0.93, "below_conduction_band_eV": 2.08}, {"charges": "0/-2", "above_valence_band_eV": 1.27, "below_conduction_band_eV": 1.74}]}, "structure": {"cell": {"a": 10.198, "c": 5.989}, "sites": [["La", "6c", 0.1411, 0.3916, 0], ["Be", "2b", "1/3", "2/3", 0.4126], ["Al", "2a", 0, 0, 0.2956], ["S", "2b", "1/3", "2/3", 0.7633], ["S", "6c", 0.0785, 0.2153, 0.5527], ["S", "6c", 0.1125, 0.5925, 0.2845]], "relaxed_in": "r²SCAN", "starting_structure": "a calculated one from the Materials Project"}, "ground_state": {"method": "r²SCAN", "program": "our DFT code", "energy_above_hull_meV_per_atom": 66, "magnetic_order": "none"}, "notes_on_the_results": {"notes": ["VASP then ran HSE06 on eight of the defect's structures and on the perfect cell, with the atoms held. Those are the states that were stable in r²SCAN or might become so, and the hybrid hasn't tested any other charge. The valence-band top is the perfect cell's highest level, moved by r²SCAN's step from its k-point to the true top, and the gap of 3.0 eV is HSE06's by our DFT code.", "As the Fermi level rises through the gap, the defect's charge goes from +4 to +2, then 0, then −2. (+4/+2) lies 0.58 eV above the valence-band top and 2.43 eV below the conduction-band bottom. It takes more than one electron at once (negative U), and there the charge +3 lies 0.49 eV higher. (+2/0) lies 0.93 eV above the valence-band top and 2.08 eV below the conduction-band bottom. It takes more than one electron at once (negative U), and there the charge +1 lies 0.38 eV higher. (0/−2) lies 1.27 eV above the valence-band top and 1.74 eV below the conduction-band bottom. It takes more than one electron at once (negative U), and there the charge −1 lies 0.37 eV higher.", "Counting from the valence-band top, the study from r²SCAN's energies, in the same gap, has (+4/+2) at 0.54 eV; (+2/0) at 0.84 eV; (0/−2) at 1.16 eV.", "At a charge of −2, its 4 nearest S (at first 2.10 to 2.13 Å away) move about 0.15 Å outwards. At a charge of 0, its 4 nearest S (at first 2.10 to 2.13 Å away) move by up to 0.3 Å outwards and 0.5 Å inwards, and two S have formed a bond of 2.09 Å. At a charge of +2, one S atom nearby moves 1.0 Å away from the site, and then has 1 S at 2.09 Å, while 3 other S atoms move 0.6 to 0.8 Å towards the site, and 4 atoms have between them formed 2 S–S bonds of 2.09 Å. At a charge of +4, one S atom nearby moves 2.1 Å, into the empty site, and then has 2 S at 2.07 Å, while one other S atom moves 1.2 Å away from the site, and 5 atoms have between them formed 3 S–S bonds of 2.08 Å.", "The study in r²SCAN has these doubts, which the hybrid hasn't tested. With the Fermi level at the conduction-band bottom, Al on Be's site and a distant vacancy of Al together cost 2.5 eV less, so there this vacancy may turn into such a pair.", "HSE06 often makes so wide a gap too narrow, by a few tenths of an eV or, in the widest, by over 2 eV, so levels may lie further from one edge or both than is given, and one just inside the true gap may be missed.", "The remaining notes are on the crystal's structure and ground state.", "The crystal lies 66 meV per atom above another structure of this formula, one from the Materials Project in space group P6_3 too but with its atoms arranged differently."], "on_the_method": {"known_error": "This sort of defect wasn't checked systematically, but donors' levels deeper than 0.1 eV were 0.3 eV from measured ones on average, and anion vacancies' 0.5 eV."}}, "run_times": {"this_property": ["Our DFT code, r²SCAN single point (24 atoms, 36 k-points): 31 s on 4 vCPUs (Intel Xeon).", "Our DFT code, HSE06 single point with band energies (24 atoms, 36 k-points, bands at 2 k-points): 1.7 min on 32 vCPUs (AMD EPYC).", "Our DFT code, r²SCAN single point with band energies (24 atoms, 45 k-points, bands at 4 k-points): 39 s on 4 vCPUs (Intel Xeon).", "Our DFT code, r²SCAN DFPT Γ-point phonons, permittivity and Born charges with their ground state (24 atoms, 45 k-points, further k-points of its own for the field's response): 2.8 min on 16 vCPUs (Intel Xeon).", "pydefect, finite-size charge corrections, 55 runs: 1 to 5 s each on 4 vCPUs, summing to 2.1 min.", "Its runs, timed or not, include those on the perfect crystal, and the semilocal search for the defect's structures."]}}